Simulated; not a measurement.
{"formula": "CsSbF6", "space_group": "R-3", "property": "point defect", "of": {"defect": "Si on Sb's site"}, "method": {"name": "DD-RSH-CAM supercell at one k-point, with the atoms held where r²SCAN left them after a search in PBEsol, and corrected for its size", "program": "VASP 6.6.1, with our DFT code for the band gap and the permittivities, and pydefect 0.10.1 for the correction", "known_error": "Four deep acceptors' levels were 0.4 to 1.2 eV deeper than measured."}, "notes": ["Charges from +1 to −1 were calculated, in a supercell of 48 atoms whose images lie 9.5 Å apart. There, at one mean-value k-point, away from Γ, VASP relaxed twelve defect structures with PBEsol, and then, with r²SCAN, the best at each charge that the defect held. A relaxation stops, often at its first step in the second functional, once it is predicted to gain under 4 meV more in the first or 8 meV in the second, and that gain is counted. One that runs out of steps may have up to 50 meV left. The size correction (after Kumagai and Oba) uses a static permittivity of 4.6 to 4.8 by axis.", "VASP then ran DD-RSH-CAM on four of the defect's structures and on the perfect cell, with the atoms held. Those are the states that were stable in r²SCAN or might become so, and the hybrid hasn't tested any other charge. The valence-band top is the perfect cell's highest level, moved by r²SCAN's step from its k-point to the true top, and the gap of 12.4 eV is DD-RSH-CAM's by our DFT code. These values leave out spin–orbit coupling, which hardly changes the ground state's gap. DD-RSH-CAM's share of exact exchange falls from 100% at short range to 49% at long range, which is the inverse of the crystal's electronic permittivity, and is half way between at 0.3 Å.", "This Si has no valence electron left to give once the defect's charge is −1, so at +1 the further holes are on the host's atoms. Only the nearest neighbours are listed, so longer bonds may be left out.", "The remaining notes are on the crystal's structure and ground state.", "The gap of a halide in r²SCAN is typically 25 to 35% too narrow, by our tests."], "caution": "Some of these results are doubtful; see the notes after them.", "values": {"host_band_gap_eV": 12.42, "stable_charges": [1, 0, -1], "transition_levels": [{"charges": "+1/0", "above_valence_band_eV": 5.13, "below_conduction_band_eV": 7.29}, {"charges": "0/-1", "above_valence_band_eV": 5.84, "below_conduction_band_eV": 6.58}]}, "structure": {"cell": {"a": 7.867, "c": 8.088}, "sites": [["Cs", "3a", 0, 0, 0], ["Sb", "3b", 0, 0, 0.5], ["F", "18f", 0.051, 0.2156, 0.6376]], "relaxed_in": "r²SCAN", "starting_structure": "a measured one from the Crystallography Open Database"}, "ground_state": {"method": "r²SCAN", "program": "our DFT code", "energy_above_hull_meV_per_atom": 0, "magnetic_order": "none"}, "notes_on_the_results": {"notes": ["As the Fermi level rises through the gap, the defect's charge goes from +1 to 0, then −1. (+1/0) lies 5.13 eV above the valence-band top and 7.29 eV below the conduction-band bottom. (0/−1) lies 5.84 eV above the valence-band top and 6.58 eV below the conduction-band bottom.", "Counting from the valence-band top, the study from r²SCAN's energies, in HSE06's gap of 7.9 eV, has (+1/0) unsettled at 0.19 eV; (0/−1) at 4.65 eV. That puts (0/−1) 3.20 eV below HSE06's conduction-band bottom. That study's energy at a charge of 0 isn't plain r²SCAN's, whose self-interaction tends to spread a carrier. The trapped hole's energy is taken from its orbital, as calculated in the same structure without that carrier.", "At a charge of −1, it has 6 F at 1.71 Å, where Sb had 6 F at 1.90 Å. At a charge of 0, with one unpaired electron and 98% of the atoms' spin on two F, it has 6 F at 1.64 to 1.79 Å, where Sb had 6 F at 1.90 Å. At a charge of +1, it has 4 F at 1.57 Å, where Sb had 6 F at 1.90 Å (of which 2 F are now 3.13 to 3.23 Å away), and lies 1.1 Å off the site, and one F atom has moved 1.3 Å off its site, and two F have formed a bond of 1.44 Å.", "At a charge of +1, DD-RSH-CAM leaves a force of 3.1 eV/Å, net of any in the perfect cell, on an atom, so that state might gain up to some tenths of an eV by relaxing. With self-interaction taken out, the study in r²SCAN traps a hole 4.65 eV from the valence-band top, at a charge of 0. Methods can differ by half an eV or more on such a carrier, even on one structure.", "In the study in r²SCAN, the last hole at a charge of +1 is bound hardly more deeply, if at all, than one that traps itself in the perfect crystal, which gains 1.59 eV with its self-interaction avoided. So it may belong or pass to the host, and that charge may not be stable. In our tests on seven alkali halides, DD-RSH-CAM's gap was within 0.45 eV of the measured one in five, and 0.8 and 1.3 eV too wide in the two fluorides. So this gap may be too wide, and levels may lie nearer one edge or both than is given."]}, "run_times": {"this_property": ["Our DFT code, r²SCAN DFPT permittivity and Born charges with their ground state (8 atoms, 81 k-points, further k-points of its own for the field's response): 5 s on 16 vCPUs (AMD EPYC).", "Our DFT code, RPA@r²SCAN dielectric matrix at one q-point with its ground state (8 atoms, 4 k-points, 1,297 empty bands, 150 eV screening cutoff): 9 s on 16 vCPUs (Intel Xeon).", "Our DFT code, DD-RSH-CAM single point (8 atoms, 54 k-points): 24 s on 16 vCPUs (Intel Xeon).", "Our DFT code, DD-RSH-CAM's screened stand-in single point with band energies (8 atoms, 54 k-points, bands at 1 k-point): 25 s on 16 vCPUs (Intel Xeon).", "Our DFT code, r²SCAN single point (8 atoms, 81 k-points): 8 s on 4 vCPUs (Intel Xeon).", "Our DFT code, HSE06 single point with band energies (8 atoms, 54 k-points, bands at 1 k-point): 19 s on 16 vCPUs (AMD EPYC).", "Our DFT code, r²SCAN single point with band energies (8 atoms, 128 k-points, bands at 4 k-points): 13 s on 4 vCPUs (Intel Xeon).", "Our DFT code, r²SCAN DFPT Γ-point phonons, permittivity and Born charges with their ground state (8 atoms, 81 k-points, further k-points of its own for the field's response): 20 s on 16 vCPUs (AMD EPYC).", "pydefect, finite-size charge corrections, 23 runs: 2 to 3 s each on 4 vCPUs, summing to 51 s.", "Its runs, timed or not, include those on the perfect crystal, and the semilocal search for the defect's structures."]}}